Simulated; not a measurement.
{"formula": "Ca4MgNb3N8", "space_group": "R-3m", "property": "Bader charges", "method": {"name": "r²SCAN, with Bader's analysis of the density", "program": "our DFT code", "known_error": "In our tests on over 100 crystals, our DFT code's and VASP's mean charges of an element differed by 0.01 e in the median, and by about 0.3 e at most, in perchlorates, where our DFT code's match a calculation with all the electrons."}, "notes": ["A Bader charge is not an oxidation state: in a salt it's usually smaller, and in an alloy it also counts how the atoms share the space.", "Our own script averages the atoms' charges, and gives any maximum of the density on a bond between two like atoms of a non-metal or metalloid to those atoms.", "Electrons between the atoms, as in an electride, count as an atom's unless the density has a maximum there."], "values": {"mean_charges_e": {"Ca": 1.4, "Mg": 1.72, "Nb": 2.33, "N": -1.79}, "mean_basin_volumes_Å3": {"Ca": 11.2, "Mg": 4.8, "Nb": 10.4, "N": 14.2}}, "structure": {"cell": {"a": 6.39, "c": 16.496}, "sites": [["Ca", "3a", 0, 0, 0], ["Ca", "9e", 0.5, 0, 0], ["Mg", "3b", 0, 0, 0.5], ["Nb", "9d", 0.5, 0, 0.5], ["N", "6c", 0, 0, 0.2383], ["N", "18h", 0.1592, 0.8408, 0.0969]], "relaxed_in": "r²SCAN", "starting_structure": "a calculated one from the Alexandria database"}, "ground_state": {"method": "r²SCAN", "program": "our DFT code", "energy_above_hull_meV_per_atom": 49, "magnetic_order": "none"}, "notes_on_the_results": {"notes": ["The remaining notes are on the crystal's structure and ground state.", "The ground state's Fermi level lies about 0.9 eV above a gap of about 0.3 eV, with 1 electron between them for every 16 atoms."]}, "run_times": {"this_property": ["Our DFT code, r²SCAN single point with Bader charges (16 atoms, 11×11×11 k-mesh): 17 s on 16 vCPUs (AMD EPYC)."]}}